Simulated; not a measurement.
{"formula": "TbCu4Ag", "space_group": "F-43m", "property": "surface energy and work function", "of": {"face": "(1 0 0)", "termination": "half a plane of Ag, with 2 Cu at 0.89 Å beneath it as cut"}, "method": {"name": "r²SCAN on a slab", "program": "our DFT code", "known_error": "In our r²SCAN tests, work functions were 0.2 eV too low on average and up to 0.7 (37 faces of 16 crystals), and five elements' mean surface energies within 21% of measurement; compounds' are untested."}, "notes": ["The surface stress is rough: in our test on one face of a metal, it went from 0.8 to 1.9 N/m with the mesh and the thickness.", "The cut leaves half of one plane on each side, and a face that ends in a whole plane can have very different values.", "The cut breaks 23.9 Cu–Ag (2.93 Å), 15.9 Cu–Cu (2.53 Å), 15.9 Tb–Cu (2.94 Å) and 8.0 Tb–Ag (3.07 Å) bonds per nm², for the two new faces together.", "The slab is bare and stoichiometric. A learned potential (PET-OMat) chose its cut and starting positions, from which r²SCAN relaxed it. A reconstruction may have been missed, and no other thickness was tried.", "The remaining notes are on the crystal's structure and ground state.", "Tb is calculated as trivalent, with its 4f electrons held in the core, so their moment and levels are left out. Its PAW file is pslibrary's, regenerated with an added f projector that was set by agreement with VASP."], "structure": {"cell": {"a": 7.083}, "sites": [["Tb", "4a", 0, 0, 0], ["Cu", "16e", 0.6238, 0.6238, 0.6238], ["Ag", "4c", 0.25, 0.25, 0.25]], "relaxed_in": "r²SCAN", "starting_structure": "a calculated one from the Materials Project", "slab": {"atoms": 48, "thickness_A": 14.2, "surface_cell": {"a": 7.08, "b": 7.08, "gamma": 90.0}}}, "values": {"surface_energy_J_per_m2": 1.5, "work_function_eV": 4.27, "tensile_surface_stress_averaged_over_directions_N_per_m": 0.8, "outer_atoms_move_out_from_slab_middle_A": {"Ag": -0.25}}, "ground_state": {"method": "r²SCAN", "program": "our DFT code", "energy_above_hull_meV_per_atom": 0, "magnetic_order_without_4f_moments": "none"}, "notes_on_the_results": {"notes": ["Another cut of this face gives 1.51 J/m², as the mean of its two sides.", "Another cut of this face gives 1.53 J/m², as the mean of its two sides."]}, "run_times": {"this_property": ["The learned potential PET-OMat, first guess at the structure, which DFT may not use (6 atoms): 9 s on 4 vCPUs (Intel Xeon).", "The learned potential PET-OMat, screening and relaxations of candidate slabs, 3 runs (at most 112 atoms): from 34 s (1 face) to 2.2 min (7 faces) on 16 vCPUs, summing to 3.5 min.", "Our DFT code, r²SCAN relaxation in a fixed cell, 7 runs (cell with vacuum, 4 steps): from 27 s (24 atoms, 64 k-points) to 2.4 min (48 atoms, 32 k-points) on 16 vCPUs (Intel Xeon), summing to 9.4 min.", "Our DFT code, r²SCAN single point, 9 runs: from 29 s (24 atoms, 121 k-points, cell with vacuum) to 3.1 min (48 atoms, 66 k-points, cell with vacuum) on 16 vCPUs (Intel Xeon), summing to 13 min.", "Our DFT code, r²SCAN single point, 3 runs (6 atoms): from 88 s (2,299 k-points) to 2.8 min (1,936 k-points) on 4 vCPUs (Intel Xeon), summing to 7.0 min.", "Together these used 7.5 vCPU-hours.", "These runs were for 7 cuts of its faces together."]}}